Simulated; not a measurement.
{"formula": "Y4IrPd2", "space_group": "R-3m", "property": "optical response and colour of a metal", "method": {"name": "r²SCAN", "program": "dft", "known_error": "In our tests on 21 metals, its reflectance near 633 nm missed the measured one by 4 percentage points in the median, but by 19 to 28 in copper, TiN and AuAl₂, and in an earlier test by 38 in VN."}, "notes": ["The spectrum is that of independent particles, without local fields or spin–orbit coupling. The free electrons' damping isn't calculated, but taken as 0.1 eV. The transitions between bands are smeared by 0.1 eV, and their lifetimes, which would smooth peaks and dips, are left out.", "A reflectance is a flat surface's at normal incidence, and the colour is that of its mirror reflection in daylight. They and ε are means over polarisations. The film is free-standing and has that mean ε, and the sunlight is AM1.5G. The sphere is far smaller than the wavelength, and a value for a range is a mean over photon energy.", "The lowest plasmon is taken as the first energy at which ε₁ rises through zero with an ε₂ under 2, or under 5 if that zero is sharp. The strongest peak of energy loss can lie far higher. Over 8 eV ε₁ often grazes zero, so the plasmon can be many eV wide, and another zero could have counted. Its energy hasn't been tested against measurement."], "values": {"unscreened_plasma_energy_of_free_electrons_eV": 3.61, "least_unscreened_plasma_energy_over_polarisations_eV": 3.31, "polarisation_of_plasmon_and_onset": "across c", "lowest_plasmon_eV": 11.21, "interband_onset_eV": null, "reflectance_percent": {"450 nm": 42, "550 nm": 46, "633 nm": 52, "650 nm": 53}, "permittivity_at_633_nm": {"ε1": -3.4, "ε2": 12}, "interband_ε2": {"0.5 eV": 48, "0.75 eV": 58, "1 eV": 40, "1.25 eV": 25, "1.5 eV": 15, "2 eV": 12, "3 eV": 7.8, "5 eV": 9.9}, "plasmonic_quality_−ε1/ε2_at_633_nm": 0.28, "colour_CIELAB": {"L*": 74, "a*": 4, "b*": 6, "C*": 7}, "sunlight_absorbed_by_an_opaque_piece_percent": 44, "daylight_through_a_10_nm_film_percent": 40, "width_of_hyperbolic_range_eV": 0.0, "absorption_of_a_small_sphere_in_water_um2_per_um3": {"400 to 700 nm": 24, "700 to 1350 nm": 6.9}, "mean_interband_ε2_from_800_to_2500_nm": 38}, "structure": {"cell": {"a": 4.868, "c": 24.16}, "sites": [["Y", "6c", 0, 0, 0.1226], ["Y", "6c", 0, 0, 0.3734], ["Ir", "3a", 0, 0, 0], ["Pd", "6c", 0, 0, 0.2496]], "relaxed_in": "r²SCAN", "starting_structure": "a calculated one from the Alexandria database"}, "ground_state": {"method": "r²SCAN", "program": "dft", "energy_above_hull_meV_per_atom": 77, "magnetic_order": "none"}, "notes_on_the_results": {"notes": ["The free electrons' plasma energy is 3.61 eV (3.7 across c and 3.3 along c). The plasmon is given for light polarised across c, where the crystal conducts best. That polarisation's ε₁ first rises through zero at 0.61 eV, but with an ε₂ of 53 that is too damped to count as a plasmon. The lowest zero that is sharp, or has little loss, is the plasmon at 11.21 eV.", "Up to 8 eV, the mean ε₂ of the transitions between bands has local peaks of 59 at 0.7 eV and 11 at 4.8 eV. For light polarised across c, the ε₂ of the transitions between bands is already over 1 at 0.3 eV, the lowest energy that is looked at, so no onset is given. A clear window, in which it stays under 1 just above the plasmon, is looked for only where the plasmon lies under 5 eV.", "Between 0.5 and 5 eV, a small sphere of it in water absorbs with its most prominent peak at 3.16 eV, where its cross-section for each volume is 35 μm² per μm³ and ε is 0.33 + 6.8i for the polarisation that absorbs most. By 5 eV that cross-section has risen further, to 49. The sphere's plasmon needs ε₁ near −3.5 and a small ε₂.", "From 2.55 eV to 2.78 eV, ε₁ is negative for one polarisation and positive for another, and that is the widest of several such stretches. But to count as hyperbolic it has to be larger in size than ε₂ in both, and no such range is 0.05 eV wide. Within that stretch it comes nearest at 2.63 eV, where ε is 0.60 + 9.5i across c and −0.72 + 10i along c."]}, "run_times": {"this_property": ["r²SCAN single point with independent-particle optics (7 atoms, 392 k-points, 132 bands, k·p interpolation between the k-points): 79 s on 4 vCPUs (Intel Xeon)."]}}